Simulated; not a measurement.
{"material": "amorphous Nb₀.₉Zr₀.₁O₂.₄₅ on monolayer WS₂", "family": "amorphous insulators on monolayer channels", "design": {"channel": "WS2", "host": "Nb", "guest": "Zr", "share": 0.1, "nitrogen": 0}, "what": "one cell of amorphous Nb₀.₉Zr₀.₁O₂.₄₅", "formula": "Nb26Zr3O71", "method": "Quenched from the melt with the learned potential PET-MAD, which also gave the vibrations, and relaxed with its cell in r²SCAN (our DFT code). The gap with vibrations is from one snapshot, so its difference from the gap at rest is noisy. A gap is at Γ. It passes over one filled level for every 20 anions, and up to as many empty ones that are spread over fewer than ten atoms. Our DFT code is version 0.2.0, and VASP is version 6.6.1, in our patched build r10. PET-MAD gives forces in two ways, as the gradient of its energy and by a quicker direct prediction, which needn't agree with it. This cell was quenched with the gradient, and the glasses in the method's own check against measurements with the direct forces. The optical permittivity is from r²SCAN in VASP.", "check_against_measurements": {"summary": "This method failed its check, against 20 barriers for holes by photoemission on MoS₂ and WS₂ of one or more layers. A change of insulator was 1.31 eV off (root mean square), where 0.5 was allowed and predicting no change gives 1.28. The values were 1.0 eV off, and the worst, one each of TiO₂ and ZnO, 2.5 eV. Three changes of channel on silica were 0.95 eV off, against 0.57. Six conduction edges by internal photoemission were from 0.4 eV too low to 1.4 eV too high. These figures are from before hydrogen was tethered to the anions in the melt. The channel's gap, which the barrier for electrons subtracts, is unchecked, as are the density, the permittivity and the bonds.", "properties": {}}, "caveats": ["By our own rule, a cell is partly crystallised if its cations' strongest Bragg peak is over half a perfect crystal's. Glassy ones have 0.15 to 0.4 of it, and some lie between.", "The hybrid's gaps of these glasses can miss those of real films by about 2 eV either way. Silica's is 9.9 eV against a measured 8.9 (Afanas'ev and Stesmans, 2000)."], "quench_ps": 14.4, "partly_crystallised": false, "density_g_cm3": 4.035, "optical_permittivity_zz": 4.167, "gap_ev": {"r2scan": 3.513, "hse06": 4.537, "dielectric_dependent_pbe0": 5.209, "dielectric_dependent_pbe0_with_vibrations": 4.882}, "cations": {"Nb": {"anions_around": 5.385, "median_bond_angstrom": 1.951}, "Zr": {"anions_around": 6.0, "median_bond_angstrom": 2.11}}, "largest_force_left_ev_angstrom": 0.046, "structure_from_learned_potential": {"lattice_angstrom": [[11.772, 0.0, 0.0], [0.0, 11.772, 0.0], [0.0, 0.0, 11.772]], "sites_fractional": [["O", 0.8466, 0.3445, 0.3275], ["Nb", 0.3989, 0.279, 0.4017], ["Nb", 0.287, 0.0524, 0.8769], ["O", 0.4771, 0.8496, 0.0773], ["Nb", 0.0022, 0.941, 0.4589], ["O", 0.0138, 0.3062, 0.4793], ["O", 0.2191, 0.3385, 0.6282], ["Nb", 0.6875, 0.4427, 0.7386], ["O", 0.1521, 0.6823, 0.1971], ["O", 0.5556, 0.8582, 0.6565], ["Nb", 0.1747, 0.7794, 0.8529], ["O", 0.626, 0.2883, 0.1453], ["O", 0.8613, 0.9613, 0.5596], ["O", 0.1984, 0.2969, 0.9807], ["O", 0.4228, 0.3216, 0.0238], ["Nb", 0.5868, 0.1465, 0.2224], ["O", 0.7489, 0.4713, 0.6], ["O", 0.7241, 0.0832, 0.2428], ["Nb", 0.5517, 0.877, 0.8085], ["O", 0.0497, 0.4826, 0.2543], ["O", 0.8292, 0.398, 0.8327], ["Nb", 0.9423, 0.2719, 0.7893], ["O", 0.4272, 0.4301, 0.3973], ["O", 0.7937, 0.0217, 0.0295], ["O", 0.047, 0.7292, 0.783], ["O", 0.4583, 0.5439, 0.9873], ["O", 0.0942, 0.8802, 0.3432], ["O", 0.0716, 0.2025, 0.7052], ["O", 0.6703, 0.8597, 0.9314], ["Nb", 0.8645, 0.0015, 0.1834], ["O", 0.5484, 0.2052, 0.3816], ["O", 0.9105, 0.6352, 0.9303], ["O", 0.3406, 0.6262, 0.3294], ["O", 0.6351, 0.2926, 0.6976], ["O", 0.931, 0.6209, 0.6452], ["O", 0.6509, 0.424, 0.935], ["Zr", 0.126, 0.8502, 0.1762], ["O", 0.893, 0.8643, 0.8507], ["Nb", 0.4152, 0.981, 0.1362], ["O", 0.2911, 0.1847, 0.7968], ["O", 0.8794, 0.3007, 0.644], ["O", 0.9006, 0.988, 0.3405], ["O", 0.0414, 0.8092, 0.5516], ["Zr", 0.7153, 0.7303, 0.3367], ["Nb", 0.8035, 0.9882, 0.8767], ["O", 0.3339, 0.083, 0.0232], ["O", 0.5028, 0.7287, 0.8476], ["Nb", 0.8018, 0.5274, 0.962], ["Nb", 0.073, 0.1843, 0.0407], ["O", 0.8623, 0.4462, 0.0896], ["Nb", 0.8772, 0.7069, 0.7747], ["O", 0.637, 0.0637, 0.5661], ["O", 0.2884, 0.6721, 0.8246], ["Nb", 0.4944, 0.5778, 0.3175], ["O", 0.1662, 0.2172, 0.176], ["O", 0.7398, 0.8394, 0.1959], ["Nb", 0.4275, 0.5806, 0.8439], ["O", 0.3177, 0.4498, 0.8166], ["O", 0.5327, 0.4835, 0.1955], ["O", 0.4323, 0.9778, 0.8427], ["O", 0.2175, 0.9239, 0.7982], ["O", 0.967, 0.8893, 0.1363], ["Nb", 0.8911, 0.4707, 0.2485], ["Nb", 0.854, 0.374, 0.4988], ["O", 0.123, 0.6063, 0.4334], ["O", 0.8741, 0.1231, 0.8177], ["Nb", 0.984, 0.666, 0.5016], ["O", 0.9691, 0.2648, 0.9594], ["Nb", 0.2864, 0.3076, 0.1249], ["Nb", 0.2137, 0.3378, 0.7872], ["O", 0.2645, 0.9421, 0.179], ["Nb", 0.1885, 0.569, 0.2904], ["Nb", 0.5525, 0.4007, 0.058], ["Nb", 0.6018, 0.2131, 0.5576], ["O", 0.7514, 0.5961, 0.8019], ["O", 0.88, 0.7419, 0.4132], ["O", 0.7976, 0.5948, 0.2618], ["O", 0.4448, 0.2453, 0.5581], ["Nb", 0.7135, 0.9138, 0.5896], ["O", 0.263, 0.4445, 0.1982], ["O", 0.7748, 0.7879, 0.6812], ["Zr", 0.635, 0.7761, 0.0798], ["O", 0.6846, 0.9881, 0.7668], ["O", 0.1573, 0.8025, 0.0031], ["O", 0.4787, 0.0183, 0.2744], ["O", 0.9107, 0.5149, 0.4424], ["Nb", 0.1249, 0.2253, 0.5458], ["O", 0.5392, 0.0853, 0.084], ["O", 0.605, 0.6103, 0.4211], ["O", 0.7186, 0.2892, 0.4818], ["O", 0.3923, 0.242, 0.2359], ["O", 0.5389, 0.5124, 0.7464], ["O", 0.0847, 0.0678, 0.5085], ["O", 0.1253, 0.0701, 0.9485], ["O", 0.0671, 0.3909, 0.8072], ["O", 0.6978, 0.6213, 0.0364], ["O", 0.2464, 0.2337, 0.4341], ["O", 0.6755, 0.8502, 0.4535], ["O", 0.5658, 0.7026, 0.233], ["O", 0.9641, 0.1203, 0.1485]]}, "structure_after_r2scan": {"lattice_angstrom": [[11.774, -0.112, 0.257], [-0.112, 11.601, -0.219], [0.257, -0.219, 11.535]], "sites_fractional": [["O", 0.8472, 0.3329, 0.3164], ["Nb", 0.392, 0.2803, 0.415], ["Nb", 0.2925, 0.0677, 0.8737], ["O", 0.4554, 0.8532, 0.0893], ["Nb", 0.9899, 0.9519, 0.4619], ["O", 0.0326, 0.3169, 0.445], ["O", 0.2015, 0.3592, 0.6411], ["Nb", 0.6871, 0.4376, 0.7397], ["O", 0.1673, 0.7034, 0.1718], ["O", 0.5537, 0.8355, 0.6764], ["Nb", 0.1895, 0.794, 0.8386], ["O", 0.6367, 0.2899, 0.1337], ["O", 0.8437, 0.9756, 0.5579], ["O", 0.203, 0.2806, 0.9775], ["O", 0.4286, 0.3185, 0.0184], ["Nb", 0.5939, 0.1502, 0.2191], ["O", 0.7686, 0.4474, 0.6004], ["O", 0.7215, 0.076, 0.2362], ["Nb", 0.5545, 0.8817, 0.8271], ["O", 0.04, 0.5047, 0.2283], ["O", 0.8334, 0.3884, 0.8247], ["Nb", 0.9506, 0.2705, 0.8062], ["O", 0.4044, 0.4369, 0.4126], ["O", 0.8299, 0.0271, 0.0365], ["O", 0.063, 0.7357, 0.7701], ["O", 0.4642, 0.5493, 0.0014], ["O", 0.0832, 0.8868, 0.3436], ["O", 0.0879, 0.2003, 0.7345], ["O", 0.6719, 0.8851, 0.9535], ["Nb", 0.8495, 0.9538, 0.1854], ["O", 0.5594, 0.2267, 0.3802], ["O", 0.9213, 0.6392, 0.9183], ["O", 0.3301, 0.635, 0.3236], ["O", 0.6311, 0.29, 0.6949], ["O", 0.942, 0.6113, 0.6343], ["O", 0.6539, 0.4273, 0.9247], ["Zr", 0.1098, 0.8743, 0.1669], ["O", 0.8969, 0.868, 0.843], ["Nb", 0.404, 0.9948, 0.1445], ["O", 0.3101, 0.1955, 0.7873], ["O", 0.9442, 0.301, 0.6338], ["O", 0.8908, 0.9911, 0.3364], ["O", 0.0138, 0.8198, 0.5529], ["Zr", 0.6992, 0.7226, 0.3313], ["Nb", 0.806, 0.9881, 0.8825], ["O", 0.3246, 0.101, 0.0322], ["O", 0.5297, 0.7314, 0.8936], ["Nb", 0.8094, 0.5314, 0.9552], ["Nb", 0.0767, 0.158, 0.0476], ["O", 0.8622, 0.4451, 0.0768], ["Nb", 0.8912, 0.7057, 0.7628], ["O", 0.6114, 0.0512, 0.5711], ["O", 0.3138, 0.6911, 0.8269], ["Nb", 0.4758, 0.5735, 0.3253], ["O", 0.1524, 0.2269, 0.1816], ["O", 0.7178, 0.8388, 0.19], ["Nb", 0.4337, 0.5839, 0.8555], ["O", 0.3196, 0.4582, 0.8336], ["O", 0.5221, 0.47, 0.2054], ["O", 0.4365, 0.9826, 0.8613], ["O", 0.2414, 0.9323, 0.7764], ["O", 0.9385, 0.8269, 0.1559], ["Nb", 0.8841, 0.4675, 0.2415], ["Nb", 0.8743, 0.3596, 0.4879], ["O", 0.1122, 0.6289, 0.4104], ["O", 0.8645, 0.1273, 0.8145], ["Nb", 0.9726, 0.6708, 0.4838], ["O", 0.9678, 0.2381, 0.9812], ["Nb", 0.2859, 0.3004, 0.125], ["Nb", 0.2135, 0.3406, 0.8029], ["O", 0.2532, 0.9633, 0.1927], ["Nb", 0.1832, 0.5854, 0.2621], ["Nb", 0.5552, 0.3992, 0.057], ["Nb", 0.6063, 0.2026, 0.5481], ["O", 0.7622, 0.5948, 0.7946], ["O", 0.8661, 0.7378, 0.3982], ["O", 0.7744, 0.5771, 0.2597], ["O", 0.4492, 0.2499, 0.5631], ["Nb", 0.7058, 0.905, 0.5955], ["O", 0.2611, 0.4504, 0.1798], ["O", 0.7848, 0.7826, 0.6692], ["Zr", 0.6028, 0.7628, 0.0692], ["O", 0.6844, 0.9833, 0.7699], ["O", 0.1586, 0.8351, 0.9889], ["O", 0.4731, 0.0354, 0.2818], ["O", 0.9069, 0.5118, 0.427], ["Nb", 0.107, 0.2427, 0.5608], ["O", 0.5365, 0.0872, 0.0811], ["O", 0.5854, 0.6164, 0.427], ["O", 0.7575, 0.2432, 0.498], ["O", 0.3838, 0.2469, 0.2423], ["O", 0.5434, 0.5205, 0.7469], ["O", 0.0675, 0.0823, 0.5208], ["O", 0.1314, 0.0647, 0.9235], ["O", 0.0672, 0.3931, 0.8439], ["O", 0.7036, 0.6215, 0.0371], ["O", 0.2451, 0.2285, 0.4563], ["O", 0.665, 0.8458, 0.4543], ["O", 0.5533, 0.6941, 0.2291], ["O", 0.0197, 0.033, 0.1392]]}, "run_times": ["r²SCAN and HSE06 on the channel in our DFT code, 2 runs (3 to 12 atoms): 22 to 28 s each on 16 vCPUs (AMD EPYC, Intel Xeon).", "melt and quench of the film with PET-MAD, 16 runs (119 atoms): 1,903 to 3,352 s each on 4 vCPUs (AMD EPYC).", "relaxation of the sheet on the film with PET-MAD and D3, 16 runs (155 atoms): 372 to 665 s each on 4 vCPUs (AMD EPYC, Intel Xeon).", "r²SCAN+rVV10 relaxation of the stack in our DFT code, 16 runs (155 atoms): 57 to 175 s each on 16 vCPUs (AMD EPYC, Intel Xeon).", "melt, quench and vibrations of the glass with PET-MAD, on its energy's gradient, 6 runs (100 atoms): 3,254 to 3,373 s each on 4 vCPUs (AMD EPYC).", "r²SCAN relaxation of the glass in our DFT code, 6 runs (100 atoms): 130 to 1,316 s each on 16 vCPUs (AMD EPYC, Intel Xeon).", "levels of the glass in our DFT code, once with HSE06 and twice with dielectric-dependent PBE0, 6 runs (100 atoms): 239 to 862 s each on 16 vCPUs (AMD EPYC, Intel Xeon)."]}